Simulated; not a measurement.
{"formula": "BaRuF6", "space_group": "P-1", "property": "magnetic ordering temperature, exchange couplings and magnons", "method": {"name": "r²SCAN fit to collinear orders' energies, with a classical Monte Carlo", "program": "The DFT code and UppASD 6.0.2", "known_error": "On insulators in our tests, it came within a quarter of the measured ordering temperature for 8 of 17, and was mostly too high."}, "notes": ["These values belong to the calculated collinear order, which may well not be the real one, and another order would have others.", "The couplings are from the energies of collinear orders, with the relaxed crystal held. 20 runs were made, in cells of up to 32 atoms. The k-meshes have 48 to 100 points.", "The model leaves out anisotropy, which can hold a collinear order against a small gain.", "The Curie–Weiss temperature is much rougher than an ordering temperature, and can have the wrong sign where couplings compete.", "A coupling's neighbours are the number of such pairs that an atom of its first site has, on average.", "With the same couplings, quantum spins S would have mean-field and Curie–Weiss temperatures (S + 1)/S times as large as these classical ones.", "The remaining notes are on the crystal's structure and ground state.", "r²SCAN can choose the wrong magnetic order, or give one to a crystal that really has none."], "caution": "Some of these results are doubtful; see the notes after them.", "structure": {"cell": {"a": 4.824, "b": 4.858, "c": 5.02, "alpha": 97.83, "beta": 98.12, "gamma": 98.01}, "sites": [["Ba", "1a", 0, 0, 0], ["Ru", "1h", 0.5, 0.5, 0.5], ["F", "2i", 0.1774, 0.272, 0.5731], ["F", "2i", 0.2637, 0.5683, 0.1764], ["F", "2i", 0.429, 0.8266, 0.7348]], "relaxed_in": "r²SCAN", "starting_structure": "a calculated one from the Alexandria database"}, "values": {"curie_temperature_K": null, "mean_field_temperature_K": null, "curie_weiss_temperature_K": 1.3, "model_keeps_the_order": false, "magnon_bandwidth_meV": null, "mean_spins_with_what_they_induce_μB": {"Ru": 2.0}, "chief_couplings": [{"pair": "Ru–Ru", "distance_Å": 4.82, "neighbours": 2, "J_meV": -0.08}, {"pair": "Ru–Ru", "distance_Å": 4.86, "neighbours": 2, "J_meV": 0.24}, {"pair": "Ru–Ru", "distance_Å": 5.02, "neighbours": 2, "J_meV": 0.03}, {"pair": "Ru–Ru", "distance_Å": 6.35, "neighbours": 2, "J_meV": -0.01}, {"pair": "Ru–Ru", "distance_Å": 6.45, "neighbours": 2, "J_meV": 0.04}, {"pair": "Ru–Ru", "distance_Å": 6.49, "neighbours": 2, "J_meV": -0.03}, {"pair": "Ru–Ru", "distance_Å": 7.21, "neighbours": 2, "J_meV": -0.02}]}, "ground_state": {"method": "r²SCAN", "program": "dft", "energy_above_hull_meV_per_atom": 0, "magnetic_order": "ferromagnetic", "kind_of_order_is_decided_in_this_method": false}, "notes_on_the_results": {"notes": ["They are fitted to E = −Σ J e·e over pairs of unit vectors, so a positive J favours parallel spins. There are 7 couplings, out to 7.2 Å, which take in those of longer bonds. The fit misses the energies by 0.01 meV per spin, where those energies span 0.78 meV per spin. One of the orders lies 0.17 meV per spin below the calculated order.", "All of one atom's couplings add up to: Ru +0.35 meV.", "Cooled in UppASD, the model ends in another collinear order, 0.17 meV per spin below this order. That gain is 49.5% of the cooled state's energy. In that state the Ru–Ru pairs at 4.82 Å that are parallel in this order have a mean cosine of −1.00, and the Ru–Ru pairs at 5.02 Å that are parallel in this order have a mean cosine of −1.00.", "In a classical Monte Carlo (UppASD) the cooled state orders at 1.5 K, against 2.6 K in mean field. Since that state isn't the collinear order that was calculated, neither of its temperatures is given as a value.", "The remaining notes are on the crystal's structure and ground state.", "The crystal's relaxation began in space group R-3 with 8 atoms in the primitive cell, and didn't keep that symmetry.", "The magnetic order is undecided, since the lowest states are too close to rank with confidence.", "Without a U, the gap in r²SCAN of a compound with moments on an open d shell can be several times too narrow.", "The ground state leaves out spin–orbit coupling, which is strong on Ru, and can change or remove the moments, and with them the order and any gap."]}, "run_times": {"this_property": ["r²SCAN single point, 20 runs (spin-polarised): from 12 s (16 atoms, 80 k-points) to 36 s (32 atoms, 48 k-points) on 16 vCPUs (AMD EPYC), summing to 6.8 min.", "UppASD, classical Heisenberg Monte Carlo temperature scan with the model's ground state (1 spin and 7 couplings per cell, supercells of some thousands of spins): 37 s on 16 vCPUs (AMD EPYC).", "Together these used 2.0 vCPU-hours."]}}